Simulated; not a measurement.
{"formula": "LaAsOSe2", "space_group": "P4/nmm", "property": "Bader charges", "method": {"name": "r²SCAN+rVV10, with Bader's analysis of the density", "program": "our DFT code", "known_error": "In our tests on over 100 crystals, our DFT code's and VASP's mean charges of an element differed by 0.01 e in the median, and by about 0.3 e at most, in perchlorates, where our DFT code's match a calculation with all the electrons."}, "notes": ["Sites are numbered by element in the order of the structure's list, and are given only where an element's atoms differ by 0.05 e or more.", "A Bader charge is not an oxidation state: in a salt it's usually smaller, and in an alloy it also counts how the atoms share the space.", "Our own script averages the atoms' charges, and gives any maximum of the density on a bond between two like atoms of a non-metal or metalloid to those atoms."], "caution": "The crystal's structure or ground state is in some doubt; see the notes after the results.", "structure": {"origin_choice": 2, "cell": {"a": 3.962, "c": 14.083}, "sites": [["La", "2c", 0.25, 0.25, 0.0909], ["As", "2c", 0.25, 0.25, 0.6302], ["O", "2a", 0.75, 0.25, 0], ["Se", "2c", 0.25, 0.25, 0.3956], ["Se", "2c", 0.25, 0.25, 0.797]], "relaxed_in": "r²SCAN+rVV10", "starting_structure": "a calculated one from the Alexandria database"}, "values": {"mean_charges_e": {"La": 2.03, "As": 0.63, "O": -1.33, "Se": -0.66}, "charges_of_unlike_sites_e": {"Se1": -0.46, "Se2": -0.86}, "mean_basin_volumes_Å3": {"La": 19.0, "As": 19.7, "O": 12.6, "Se": 29.6}}, "ground_state": {"method": "r²SCAN+rVV10", "program": "our DFT code", "energy_above_hull_meV_per_atom": 62, "magnetic_order": "none"}, "notes_on_the_results": {"notes": ["The remaining notes are on the crystal's structure and ground state.", "In r²SCAN+rVV10, a gap as narrow as this crystal's is often half the real one, or less."]}, "run_times": {"this_property": ["Our DFT code, r²SCAN+rVV10 single point with Bader charges (10 atoms, 196 k-points): 18 s on 4 vCPUs (AMD EPYC)."]}}